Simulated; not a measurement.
{"formula": "K2PoBr6", "space_group": "P2_1/c", "property": "Bader charges", "method": {"name": "r²SCAN+rVV10, with Bader's analysis of the density", "program": "our DFT code", "known_error": "In our tests on over 100 crystals, our DFT code's and VASP's mean charges of an element differed by 0.01 e in the median, and by about 0.3 e at most, in perchlorates, where our DFT code's match a calculation with all the electrons."}, "notes": ["A Bader charge is not an oxidation state: in a salt it's usually smaller, and in an alloy it also counts how the atoms share the space.", "Our own script averages the atoms' charges, and gives any maximum of the density on a bond between two like atoms of a non-metal or metalloid to those atoms.", "The values leave out spin–orbit coupling.", "The remaining notes are on the crystal's structure and ground state.", "Nearly all the compounds of Po from which the hull is built are copies of like elements' compounds, so a missing competing phase is likelier than usual.", "Without spin–orbit coupling, the gap in r²SCAN+rVV10 of a compound of Pb, Bi or Po can be far wider than the real one, as it is in PbTe and Bi₂Te₃.", "With spin–orbit coupling a gap in r²SCAN+rVV10 is usually too narrow, so it needn't be nearer the real one than the gap without."], "values": {"mean_charges_e": {"K": 0.86, "Po": 1.64, "Br": -0.56}, "mean_basin_volumes_Å3": {"K": 22.1, "Po": 20.6, "Br": 39.9}}, "structure": {"cell": {"a": 7.376, "b": 7.845, "c": 12.779, "beta": 124.43}, "sites": [["K", "4e", 0.2774, 0.0817, 0.7513], ["Po", "2a", 0, 0, 0], ["Br", "4e", 0.1683, 0.0111, 0.256], ["Br", "4e", 0.2316, 0.7008, 0.0395], ["Br", "4e", 0.3533, 0.1939, 0.0457]], "relaxed_in": "r²SCAN+rVV10", "starting_structure": "a guess, made by putting other elements into another crystal's structure, with its cell estimated from like compounds, by learned potentials and a fit to DFT's volumes"}, "ground_state": {"method": "r²SCAN+rVV10", "program": "our DFT code", "energy_above_hull_meV_per_atom": 0, "magnetic_order": "none"}, "run_times": {"this_property": ["Our DFT code, r²SCAN+rVV10 single point with Bader charges (18 atoms, 72 k-points): 17 s on 16 vCPUs (Intel Xeon)."]}}